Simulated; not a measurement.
{"formula": "Mn2TaSi", "space_group": "Fm-3m", "property": "optical response and colour of a metal", "method": {"name": "r²SCAN", "program": "dft", "known_error": "In our tests on 21 metals, its reflectance near 633 nm missed the measured one by 4 percentage points in the median, but by 19 to 28 in copper, TiN and AuAl₂, and in an earlier test by 38 in VN."}, "notes": ["The spectrum is that of independent particles, without local fields or spin–orbit coupling. The free electrons' damping isn't calculated, but taken as 0.1 eV. The transitions between bands are smeared by 0.1 eV, and their lifetimes, which would smooth peaks and dips, are left out.", "A reflectance is a flat surface's at normal incidence, and the colour is that of its mirror reflection in daylight. They and ε are means over polarisations. The film is free-standing and has that mean ε, and the sunlight is AM1.5G. The sphere is far smaller than the wavelength, and a value for a range is a mean over photon energy.", "These are the figures of the magnetic order that is given, and can change much with that order. The plasma energy and colour can be far off if the moments are false.", "The lowest plasmon is taken as the first energy at which ε₁ rises through zero with an ε₂ under 2, or under 5 if that zero is sharp. The strongest peak of energy loss can lie far higher.", "The remaining notes are on the crystal's structure and ground state.", "r²SCAN can give a metal moments that are too large, or that the real one lacks, and can choose the wrong order."], "structure": {"cell": {"a": 5.83}, "sites": [["Mn", "8c", 0.25, 0.25, 0.25], ["Ta", "4a", 0, 0, 0], ["Si", "4b", 0.5, 0.5, 0.5]], "relaxed_in": "r²SCAN", "starting_structure": "a calculated one from the Alexandria database"}, "values": {"unscreened_plasma_energy_of_free_electrons_eV": 3.16, "lowest_plasmon_eV": 0.8, "interband_onset_eV": null, "width_of_clear_window_above_plasmon_eV": 0.0, "reflectance_percent": {"450 nm": 57, "550 nm": 55, "633 nm": 51, "650 nm": 51}, "permittivity_at_633_nm": {"ε1": 28, "ε2": 18}, "interband_ε2": {"0.5 eV": 26, "0.75 eV": 5.7, "1 eV": 1.4, "1.25 eV": 3.1, "1.5 eV": 7.1, "2 eV": 18, "3 eV": 32, "5 eV": 12}, "colour_CIELAB": {"L*": 78, "a*": 0, "b*": -3, "C*": 3}, "sunlight_absorbed_by_an_opaque_piece_percent": 50, "daylight_through_a_10_nm_film_percent": 14, "absorption_of_a_small_sphere_in_water_um2_per_um3": {"400 to 700 nm": 5.1, "700 to 1350 nm": 1.1}, "mean_interband_ε2_from_800_to_2500_nm": 6.6}, "ground_state": {"method": "r²SCAN", "program": "dft", "energy_above_hull_meV_per_atom": 171, "magnetic_order": "ferromagnetic"}, "notes_on_the_results": {"notes": ["With the transitions between bands, the lowest plasmon lies at 0.80 eV, where the mean ε₁ rises through zero and ε₂, with the free electrons' part, is 4.7. With such a loss a zero counts only if its width is under a fifth of its energy, and this one's width is 0.10 eV, which depends on the assumed damping.", "Up to 8 eV, the mean ε₂ of the transitions between bands has local peaks of 36 at 2.9 eV and 28 at 3.7 eV. It is already over 1 at 0.3 eV, the lowest energy that is looked at, so no onset is given. It is over 1 at the plasmon, so no clear window, in which it would stay under 1, opens there.", "Between 0.5 and 5 eV, a small sphere of it in water absorbs with its most prominent peak at 0.79 eV, where its cross-section for each volume is 13 μm² per μm³ and ε is −1.3 + 5.4i. By 5 eV that cross-section has risen further, to 42. The sphere's plasmon needs ε₁ near −3.5 and a small ε₂."]}, "run_times": {"this_property": ["r²SCAN single point with independent-particle optics (4 atoms, 16×16×16 k-mesh, 56 bands, k·p interpolation between the k-points, spin-polarised): 55 s on 4 vCPUs (AMD EPYC)."]}}